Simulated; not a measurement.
{"formula": "CaMn2P2", "space_group": "I4/mmm", "property": "effective masses", "method": {"name": "r²SCAN without spin–orbit coupling or phonons, as the bare bands' conductivity masses, averaged over each edge's carriers at 300 K", "program": "The DFT code and BoltzTraP2 26.3.1", "known_error": "We have no test on magnets, whose masses depend strongly on the functional."}, "notes": ["A carrier's mass is the harmonic mean over directions.", "The distance to the next band is the least at one k-point, among the states within 0.1 eV of the edge.", "The moments are held in their order, which a real crystal may have lost at 300 K. Another order, even of nearly the same energy, can halve or double a heavy mass.", "Coordinates of k are in the reciprocal axes of the conventional cell.", "The remaining notes are on the crystal's structure and ground state.", "r²SCAN can choose the wrong magnetic order, or give one to a crystal that really has none."], "caution": "Some of these results are doubtful; see the notes after them.", "values": {"electron_mass_mₑ": 0.93, "electron_masses_by_direction_mₑ": {"in the ab plane": 1.2, "along c": 0.61}, "electron_density_of_states_mass_mₑ": 1.7, "effective_density_of_conduction_states_at_300_K_per_cm3": 5.4e+19, "conduction_bottom_at": "zone-boundary point k = (0.5, 0.5, 0)", "distance_to_the_next_conduction_band_of_its_spin_eV": 0.43, "hole_mass_mₑ": 1.1, "hole_masses_by_direction_mₑ": {"in the ab plane": 1.9, "along c": 0.56}, "hole_density_of_states_mass_mₑ": 2.4, "effective_density_of_valence_states_at_300_K_per_cm3": 9.4e+19, "valence_top_at": "near k = (0.07, 0.07, 0)", "distance_to_the_next_valence_band_of_its_spin_eV": 0.3}, "structure": {"cell": {"a": 3.898, "c": 12.03}, "sites": [["Ca", "2a", 0, 0, 0], ["Mn", "4d", 0, 0.5, 0.25], ["P", "4e", 0, 0, 0.3664]], "relaxed_in": "r²SCAN", "starting_structure": "a calculated one from the Open Quantum Materials Database"}, "ground_state": {"method": "r²SCAN", "program": "dft", "energy_above_hull_meV_per_atom": 68, "magnetic_order": "antiferromagnetic"}, "notes_on_the_results": {"notes": ["HSE06 puts the valence top near k = (0.17, 0.17, 0), so the holes' masses may differ from these.", "The gap of these bands, 0.19 eV, is well under HSE06's, 0.77, but HSE06 can overstate the gaps of such compounds, so either may be the nearer.", "The real crystal may be a metal, without these band edges.", "The remaining notes are on the crystal's structure and ground state.", "The crystal lies 68 meV per atom above another structure of this formula, one from the Materials Project in space group P-3m1.", "Calculated moments can open a gap as narrow as this crystal's in one that is really a metal, as r²SCAN's do in TaSe₂, though a real gap may also be wider."]}, "run_times": {"this_property": ["r²SCAN single point with band energies, 4 runs (5 atoms, 400 k-points, spin-polarised): from 9 s (bands at 5 k-points) to 18 s (bands at 198 k-points) on 4 vCPUs (AMD EPYC), summing to 50 s.", "r²SCAN single point with band energies, 3 runs (5 atoms, 400 k-points, spin-polarised): from 11 s to 14 s (both of those: bands at 320 k-points) on 16 vCPUs, summing to 37 s.", "BoltzTraP2, band interpolation and Boltzmann transport (5 atoms, 10 bands, 479 irreducible k-points): 51 s on 4 vCPUs (AMD EPYC).", "Together these used 17 vCPU-minutes."]}}